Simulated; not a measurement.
{"formula": "C6H9Br2IN2", "space_group": "P-1", "property": "Bader charges", "method": {"name": "r²SCAN+rVV10, with Bader's analysis of the density", "program": "our DFT code", "known_error": "In our tests on over 100 crystals, our DFT code's and VASP's mean charges of an element differed by 0.01 e in the median, and by about 0.3 e at most, in perchlorates, where our DFT code's match a calculation with all the electrons."}, "notes": ["Sites are numbered by element in the order of the structure's list, and are given only where an element's atoms differ by 0.05 e or more.", "A Bader charge is not an oxidation state: in a salt it's usually smaller, and in an alloy it also counts how the atoms share the space.", "Our own script averages the atoms' charges, and gives any maximum of the density on a bond between two like atoms of a non-metal or metalloid to those atoms.", "The values leave out spin–orbit coupling.", "The remaining notes are on the crystal's structure and ground state.", "In a crystal of molecules, the gap in r²SCAN+rVV10 was typically 35 to 45% narrower than by G₀W₀ in our tests.", "With spin–orbit coupling a gap in r²SCAN+rVV10 is usually too narrow, so it needn't be nearer the real one than the gap without."], "values": {"mean_charges_e": {"C": 0.26, "H": 0.21, "N": -1.32, "I": 0.16, "Br": -0.47}, "charges_of_unlike_sites_e": {"C1": -0.03, "C2": 0.01, "C3": 1.1, "C4": 0.43, "C5": 0.07, "C6": -0.01, "H1": 0.48, "H2": 0.1, "H3": 0.11, "H4": 0.47, "H5": 0.13, "H6": 0.03, "H7": 0.47, "H8": 0.04, "H9": 0.04}, "mean_basin_volumes_Å3": {"C": 9.6, "H": 5.2, "N": 14.7, "I": 42.0, "Br": 38.7}}, "structure": {"cell": {"a": 8.101, "b": 8.362, "c": 9.243, "alpha": 107.75, "beta": 116.44, "gamma": 97.65}, "sites": [["C", "2i", 0.0587, 0.2049, 0.4074], ["C", "2i", 0.0814, 0.7247, 0.5827], ["C", "2i", 0.0892, 0.6789, 0.4267], ["C", "2i", 0.1833, 0.2218, 0.6987], ["C", "2i", 0.1954, 0.1749, 0.5493], ["C", "2i", 0.3473, 0.0972, 0.5387], ["H", "2i", 0.0391, 0.3213, 0.8209], ["H", "2i", 0.064, 0.171, 0.2867], ["H", "2i", 0.187, 0.703, 0.6925], ["H", "2i", 0.2145, 0.5627, 0.2895], ["H", "2i", 0.281, 0.207, 0.8167], ["H", "2i", 0.2856, -0.0168, 0.4128], ["H", "2i", 0.3166, 0.5848, 0.5068], ["H", "2i", 0.4605, 0.193, 0.5469], ["H", "2i", 0.4167, 0.0561, 0.6465], ["N", "2i", 0.0452, 0.2925, 0.708], ["N", "2i", 0.2233, 0.6131, 0.408], ["I", "2i", 0.3014, 0.0617, 0.1002], ["Br", "2i", 0.1492, 0.7129, 0.0242], ["Br", "2i", 0.456, 0.4086, 0.1905]], "relaxed_in": "r²SCAN+rVV10", "starting_structure": "a measured one from the Crystallography Open Database"}, "ground_state": {"method": "r²SCAN+rVV10", "program": "our DFT code", "energy_above_hull_meV_per_atom": 185, "magnetic_order": "none"}, "notes_on_the_results": {"notes": ["The remaining notes are on the crystal's structure and ground state.", "Its volume ends 7% smaller than in the measured structure from which it began. The calculation leaves out thermal and zero-point expansion."]}, "run_times": {"this_property": ["Our DFT code, r²SCAN+rVV10 single point with Bader charges (40 atoms, 80 k-points): 30 s on 16 vCPUs (AMD EPYC)."]}}